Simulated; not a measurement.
{"formula": "Rb2Zr(AsO4)2", "space_group": "P-3", "property": "spin–orbit splittings at the band edges", "method": {"name": "r²SCAN with spin–orbit coupling", "program": "dft", "known_error": "In our tests on 11 semiconductors with no atom heavier than tellurium, r²SCAN's split-off energies were typically 5% under the measured ones (in Carrier and Wei, arXiv:cond-mat/0403409), while its gaps are usually too narrow, and its spin splittings have had only one test against measurement (Sakano et al., arXiv:1205.3005)."}, "notes": ["The bands, and so the gap, were made self-consistent with spin–orbit coupling, with no atom moved.", "The crystal has an inversion, which with time reversal keeps every level twofold, so no band's spins are split.", "Coordinates of k are in the reciprocal axes of the conventional cell.", "The remaining notes are on the crystal's structure and ground state.", "The gap in r²SCAN is typically 20 to 30% too narrow, by our tests."], "values": {"r²SCAN_gap_without_the_coupling_eV": 5.02, "r²SCAN_gap_with_the_coupling_eV": 5.02, "valence_top_at": "near k = (0.19, −0.1, 0.28)", "conduction_bottom_at": "Γ", "valence_spin_splitting_meV": 0, "valence_spin_splitting_coefficient_α_eV_Å": 0, "conduction_spin_splitting_meV": 0, "conduction_spin_splitting_coefficient_α_eV_Å": 0}, "structure": {"cell": {"a": 5.373, "c": 9.581}, "sites": [["Rb", "2d", "1/3", "2/3", 0.3516], ["Zr", "1a", 0, 0, 0], ["As", "2d", "1/3", "2/3", 0.8149], ["O", "2d", "1/3", "2/3", 0.6414], ["O", "6g", 0.0683, 0.3448, 0.8733]], "relaxed_in": "r²SCAN", "starting_structure": "a calculated one, made by putting other elements into a structure from the Materials Project or the Crystallography Open Database and relaxing it with the learned potential PET-OMat"}, "ground_state": {"method": "r²SCAN", "program": "dft", "energy_above_hull_meV_per_atom": 0, "magnetic_order": "none"}, "notes_on_the_results": {"notes": ["Without the coupling, neither edge is a threefold level that lies clear of the other bands, so no split-off energy is given."]}, "run_times": {"this_property": ["r²SCAN+SOC single point with band energies (13 atoms, 48 k-points, with a search for the band edges over many further k-points): 19 s on 16 vCPUs (Intel Xeon)."]}}